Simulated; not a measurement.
{"formula": "TaFe2Pt", "space_group": "I-4m2", "property": "magnetic moments under pressure", "method": {"name": "r²SCAN, from cells of slightly less and more volume with the shape and atoms relaxed, at 0 K", "program": "dft", "known_error": "In our tests of r²SCAN on three strongly magnetic metals, the net moment's fall with pressure was within 12% of the measured one in two of them, but three times too small in YFe₂, and in 29 crystals whose d ln m/d ln V was 1 or more, another meta-GGA found no magnetic order in half, and typically differed by a factor of two in the rest."}, "notes": ["The values leave out spin–orbit coupling.", "The remaining notes are on the crystal's structure and ground state.", "r²SCAN puts the magnetic metals Cr, Fe and Co too low in energy beside many of their compounds, so one that has been made can seem unstable, most of all where that element is among its competing phases.", "r²SCAN can give a metal moments that are too large, or that the real one lacks, and can choose the wrong order."], "caution": "Some of these results are doubtful; see the notes after them.", "values": {"log_moment_slope_with_log_volume": 1.07, "hydrostatic_bulk_modulus_GPa": 211}, "structure": {"cell": {"a": 3.766, "c": 7.927}, "sites": [["Ta", "2a", 0, 0, 0], ["Fe", "2b", 0, 0, 0.5], ["Fe", "2c", 0, 0.5, 0.25], ["Pt", "2d", 0, 0.5, 0.75]], "relaxed_in": "r²SCAN", "starting_structure": "a calculated one from the Alexandria database"}, "ground_state": {"method": "r²SCAN", "program": "dft", "energy_above_hull_meV_per_atom": 55, "magnetic_order": "ferromagnetic"}, "notes_on_the_results": {"notes": ["With 2% less and more volume (steps of 0.02 in ln V), and the shape and atoms relaxed, in the same magnetic order, the pressure changes by +4.42 and −4.03 GPa, which is a bulk modulus of 211 GPa. Each 1% of volume changes a by 0.34% and c by 0.32%.", "The integral of the spin density's size, which is 1.56 μB per atom, changes by −2.14% when squeezed and by +2.14% when stretched, so d ln m/d ln V is 1.07. The net moment changes by −0.056 and +0.052 μB per formula unit.", "Its elastic constants didn't settle whether the structure is mechanically stable, and these results are for it with its symmetry kept."]}, "run_times": {"this_property": ["r²SCAN relaxation in a fixed cell, 5 runs (4 atoms, 3,888 k-points, spin-polarised, 1 step): 20 to 24 s each on 16 vCPUs (Intel Xeon), summing to 1.9 min."]}}